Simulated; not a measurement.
{"formula": "KCdSbCl6", "space_group": "P312", "property": "spin–orbit splittings at the band edges", "method": {"name": "r²SCAN with spin–orbit coupling", "program": "dft", "known_error": "In our tests on 11 semiconductors with no atom heavier than tellurium, r²SCAN's split-off energies were typically 5% under the measured ones (in Carrier and Wei, arXiv:cond-mat/0403409), while its gaps are usually too narrow, and its spin splittings have had only one test against measurement (Sakano et al., arXiv:1205.3005)."}, "notes": ["The bands, and so the gap, were made self-consistent with spin–orbit coupling, with no atom moved.", "Coordinates of k are in the reciprocal axes of the conventional cell.", "The remaining notes are on the crystal's structure and ground state.", "The gap of a halide in r²SCAN+rVV10 is typically 25 to 35% too narrow, by our tests.", "With spin–orbit coupling a gap in r²SCAN+rVV10 is usually too narrow, so it needn't be nearer the real one than the gap without."], "values": {"r²SCAN_gap_without_the_coupling_eV": 3.73, "r²SCAN_gap_with_the_coupling_eV": 3.42, "valence_top_at": "A", "conduction_bottom_at": "near k = (0.67, −0.33, 0.21)", "valence_spin_splitting_meV": 0, "valence_spin_splitting_coefficient_α_eV_Å": "under 0.05", "conduction_spin_splitting_meV": 280}, "structure": {"cell": {"a": 6.86, "c": 6.568}, "sites": [["K", "1a", 0, 0, 0], ["Cd", "1d", "1/3", "2/3", 0.5], ["Sb", "1f", "2/3", "1/3", 0.5], ["Cl", "6l", 0.0037, 0.3706, 0.2698]], "relaxed_in": "r²SCAN+rVV10", "starting_structure": "a calculated one from the Alexandria database"}, "ground_state": {"method": "r²SCAN+rVV10", "program": "dft", "energy_above_hull_meV_per_atom": 40, "magnetic_order": "none"}, "notes_on_the_results": {"notes": ["Without the coupling, neither edge is a threefold level that lies clear of the other bands, so no split-off energy is given.", "Spins at the valence edge: the band's two branches lie within 1 meV of each other. Near A they have no splitting that is linear in k, or one with a coefficient under 0.05 eV Å. The fit gives about 0.015, which is too small to be resolved here.", "Spins at the conduction edge: the band's two branches lie 285 meV apart, with their spins along [0 0 1]. The edge is a valley away from the k-points at which time reversal makes them meet, so it has no linear coefficient. Of such points the band comes nearest to the edge at A, 94 meV higher, near which its branches part by 2αk, with α of 0.21 eV Å across [0 0 1] and 0.15 along it."]}, "run_times": {"this_property": ["r²SCAN single point, 2 runs (9 atoms): 5 s (4×4×4 k-mesh) and 15 s (150 k-points) on 4 vCPUs.", "r²SCAN single point with band energies, 2 runs (9 atoms, 4×4×4 k-mesh): 11 s (bands at 49 k-points) and 17 s (bands at 19 k-points) on 4 vCPUs.", "r²SCAN+SOC single point with band energies (9 atoms, 4×4×4 k-mesh, with a search for the band edges over many further k-points): 31 s on 16 vCPUs (Intel Xeon).", "Together these used 11 vCPU-minutes."]}}